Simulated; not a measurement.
{"formula": "AgZnGaS3", "space_group": "Cm", "property": "point defect", "of": {"defect": "Cr on Zn's site"}, "method": {"name": "r²SCAN supercell at one k-point, searched from several starting structures in PBEsol, corrected for its size, and set against HSE06's band edges", "program": "VASP 6.6.1, with our DFT code for the band edges and the permittivity, and pydefect 0.10.1 for the correction", "known_error": "Twenty-nine levels of Ti to Cu, nearly all in tetrahedral semiconductors, were 0.2 eV from measured ones on average, but both in gaps of over 3.5 eV were 0.8 too high; formation energies were 0.5 eV off for Schottky and Frenkel pairs, nearly all in halides, and a like calculation of neutral oxygen vacancies was 0.8 eV off."}, "notes": ["Charges from +4 to −4 were calculated, in a supercell of 48 atoms whose images lie 9.5 Å apart. There, at one mean-value k-point, away from Γ, VASP relaxed 54 defect structures with PBEsol, and then, with r²SCAN, the best at each charge that the defect held. A relaxation stops, often at its first step in the second functional, once it is predicted to gain under 4 meV more in the first or 8 meV in the second, and that gain is counted. One that runs out of steps may have up to 50 meV left. The size correction (after Kumagai and Oba) uses a static permittivity of 8.6 to 9.4 by axis.", "Where Cr has a partly filled d or f shell, its levels are less sure, since r²SCAN misplaces such a shell.", "The remaining notes are on the crystal's structure and ground state.", "r²SCAN puts Cu's and Ag's filled d levels too high, so such a compound's gap is typically 0.6 to 1.1 eV too narrow, and can close."], "caution": "Some of these results are doubtful; see the notes after them.", "structure": {"cell": {"a": 12.933, "b": 3.798, "c": 5.666, "beta": 115.86}, "sites": [["Ag", "2a", 0, 0, 0], ["Zn", "2a", 0.3326, 0, 0.3155], ["Ga", "2a", 0.6638, 0, 0.6643], ["S", "2a", 0.1777, 0, 0.4378], ["S", "2a", 0.4986, 0, 0.6981], ["S", "2a", 0.8182, 0, 0.0662]], "relaxed_in": "r²SCAN", "starting_structure": "a calculated one, made by putting other elements into a structure from the Materials Project or the Crystallography Open Database and relaxing it with the learned potential PET-OMat"}, "values": {"host_band_gap_eV": 1.93, "stable_charges": [1, 0, -1], "transition_levels": [{"charges": "+1/0", "above_valence_band_eV": 0.56, "below_conduction_band_eV": 1.37}, {"charges": "0/-1", "above_valence_band_eV": 1.75, "below_conduction_band_eV": 0.19}], "formation_energy_with_fermi_level_at_valence_band_top_eV": {"+2": 1.04, "+1": 0.72, "0": 1.28, "-1": 3.03}, "formation_energy_with_fermi_level_in_mid_gap_eV": 1.28, "growth_for_these_energies": {"favours_the_defect": "most", "chemical_potentials_from_elements_at_0_K_eV": {"Cr": -1.57, "Zn": -1.17}, "in_equilibrium_with": ["the phases into which the crystal would decompose, in its place", "elemental Ag", "solid ZnS from the Materials Project", "solid AgGaS₂ from the Materials Project", "solid ZnCr₂S₄ from the Materials Project", "solid ZnGa₂S₄ from the Materials Project"]}, "unpaired_electrons": {"+1": 3, "0": 4, "-1": 5}, "capture_of_a_carrier": {"charge_before": 1, "captures": "electron", "zero_phonon_line_eV": 1.37, "relaxation_energy_eV": 0.27, "mean_phonon_energy_meV": 34, "huang_rhys_factor": 8.0, "classical_barrier_to_nonradiative_capture_eV": 1.11, "emission_peak_if_radiative_eV": 1.1, "emission_width_at_300_K_eV": 0.3}}, "ground_state": {"method": "r²SCAN", "program": "our DFT code", "energy_above_hull_meV_per_atom": 22, "magnetic_order": "none"}, "notes_on_the_results": {"notes": ["Aligned by the mean electrostatic potential, HSE06's valence-band top lies 0.47 eV below r²SCAN's, and its conduction-band bottom 0.21 eV above r²SCAN's, whose gap is 1.25 eV with the supercell's settings. Unless it is said below, a deep level stays put while those edges move, so its depth changes by that edge's shift.", "At a charge of +1, with three unpaired electrons and 87% of the atoms' spin on one Cr, it has 4 S at 2.27 to 2.37 Å, where Zn had 4 S at 2.29 to 2.39 Å. At a charge of 0, with four unpaired electrons and 93% of the atoms' spin on one Cr, it has 4 S at 2.33 to 2.49 Å, where Zn had 4 S at 2.29 to 2.39 Å. At a charge of −1, with five unpaired electrons and 91% of the atoms' spin on one Cr, it has 4 S at 2.39 to 2.43 Å, where Zn had 4 S at 2.29 to 2.39 Å.", "These energies put the crystal 22 meV per atom above its competing phases of other formulas, which is within the functional's error, so it is taken as level with them, which narrows the chemical potentials' range or fixes them.", "At a charge of +1 the defect can capture an electron from the conduction-band bottom, which frees 1.37 eV. The atoms then move, by 2.7 amu^½ Å in mass-weighted distance, and give 0.27 eV to phonons, so the emission peaks at 1.10 eV. Of that relaxation, 0.09 eV is the correction for the cell's size, mostly for the ions' polarisation beyond it. The motion and its forces are only those within the cell. By the forces that set off that motion, the phonons' mean energy is 34 meV, and so the Huang–Rhys factor is 8.0. That makes the band 0.23 eV wide at half its height in the cold, and 0.30 eV at 300 K. The two states' parabolas cross 1.1 eV up, which is the classical barrier to capture without light. Any error in HSE06's gap passes into these energies. Stiff modes rule the phonons' mean energy, so the Huang–Rhys factor is a lower bound. This isn't the light of a transition within Cr's own d or f shells, which wasn't calculated. In our tests in GaN, this method's emission peaks were 0.15 to 0.9 eV too low.", "These numbers aren't settled, and are only for information. With the Fermi level at the valence-band top, the formation energy came out at 3.59 eV at a charge of +4.", "With the Fermi level at the valence-band top, the formation energy is 7.26 eV at a charge of −2, 9.78 eV at −3 and 12.64 eV at −4. By these runs those charges are never stable, and in a larger cell the defect may not keep them.", "The level (0/−1) lies inside r²SCAN's own conduction band, and would leave the gap if it moved with that edge to HSE06's. Only the nearest neighbours are listed, so longer bonds may be left out."]}, "run_times": {"this_property": ["Our DFT code, r²SCAN single point (6 atoms, 64 k-points): 4 s on 4 vCPUs (AMD EPYC 9R45).", "Our DFT code, HSE06 single point with band energies (6 atoms, 135 k-points, bands at 1 k-point): 69 s on 16 vCPUs (Intel Xeon).", "Our DFT code, r²SCAN single point with band energies (6 atoms, 135 k-points, bands at 4 k-points): 13 s on 4 vCPUs (Intel Xeon).", "Our DFT code, r²SCAN DFPT Γ-point phonons, permittivity and Born charges with their ground state (6 atoms, 200 k-points, 1,372-point k-mesh for the density and further k-points of its own for the field's response): 49 s on 16 vCPUs (AMD EPYC).", "pydefect, finite-size charge corrections, 58 runs: 1 to 3 s each on 4 vCPUs (AMD EPYC), summing to 2.2 min.", "Its runs, timed or not, include those on the perfect crystal, and any on an element, but not those behind its hull of competing phases."]}}